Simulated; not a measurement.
{"material": "P4/nmm InBi(001) on Immm Nb₃B₄(001)", "family": "joints between two conductors", "design": {"substrate": "Nb3B4", "film": "InBi", "fit": 1}, "method": "Our DFT code. r²SCAN+rVV10 with PAW at 480 eV and a dipole correction, on two stoichiometric slabs that meet at one interface, in vacuum. Each slab is about 12 Å thick. The learned potential PET-MAD, with D3, thins the strained film, relaxes each slab's far face, and searches the placings of a few stored endings. It moves a magnetic metal, and some other magnets, only as a whole, and those thin as a usual metal does. For up to three pairs of endings, DFT then relaxes up to 6 Å on each side of the interface, with the rest of the film rigid, and the same atoms of each slab alone. The values are those of the pair with the highest work of separation less the cost of its two cuts, which is the potential's less what the bare slabs gain in DFT. The crystals were relaxed once beforehand in VASP's r²SCAN+rVV10, and PET-MAD ranked their faces.", "check_against_measurements": {"summary": "The works were compared with published values for 30 pairs. The 6 pairs of solid elements, whose values rest on estimated surface energies, were 0.27 J/m² off (root mean square), but the 24 of a metal on a carbide, nitride or boride, mostly measured as liquid drops and then raised by 28% (the median by which the solid metals' calculated surface energies exceed their liquids' measured surface tensions), were 1.3 J/m² too high on average, and their differences hardly beat predicting none (1.15 against 1.26 J/m²). The work functions of 41 faces, nearly all of elements, were 0.31 eV off, and 0.11 eV too low on average. Works between other compounds, and the distance, are unchecked. About a fifth of the library was added after this comparison: most of its magnets, ordered alloys and semimetals, every crystal of over 24 atoms, and those with Pr, Nd or a noble gas.", "properties": {"work of separation": {"bar": "missed, with an error in a change of 1.18 J/m², against a bar of 0.45 and 1.44 for predicting no change", "least_change_taken_as_resolved": "1.45 J/m²"}, "contact potential": {"bar": "missed, with an error in a change of 0.41 eV, against a bar of 0.30 and 0.82 for predicting no change", "least_change_taken_as_resolved": "0.45 eV"}}}, "no_result": "In the learned potential PET-MAD the two crystals' atoms mix at once, so the search found no abrupt interface."}